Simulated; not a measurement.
{"formula": "Ge4TeSe3", "space_group": "R3m", "property": "electronic permittivity and Born charges", "method": {"name": "HSE06 perturbation theory, with the ions held, on the structure from r²SCAN+rVV10", "program": "dft", "known_error": "In our tests of HSE06 on 19 crystals without moments, the electronic permittivity was typically 2% from the measured one, and at worst 35% too low."}, "notes": ["The structure's stability wasn't tested in HSE06.", "The remaining notes are on the crystal's structure and ground state.", "The ground state's two gaps alone don't show whether spin–orbit coupling has inverted the bands.", "With spin–orbit coupling a gap in r²SCAN+rVV10 is usually too narrow, unless the bands are inverted, so it needn't be nearer the real one than the gap without."], "caution": "Some of these results are doubtful; see the notes after them.", "structure": {"cell": {"a": 7.955, "c": 10.702}, "sites": [["Ge", "3a", 0, 0, 0], ["Ge", "9b", 0.1599, 0.8401, 0.3338], ["Te", "3a", 0, 0, 0.5296], ["Se", "9b", 0.1672, 0.8328, 0.8763]], "relaxed_in": "r²SCAN+rVV10", "starting_structure": "an ordered model of a disordered alloy, made by putting other elements into a structure from the Materials Project or the Crystallography Open Database and relaxing it with the learned potential PET-OMat"}, "values": {"electronic_permittivity": null, "refractive_index": null, "principal_refractive_indices": null, "birefringence": null, "reflectance_below_the_gap": null, "electronic_polarisability_Å3_per_formula_unit": null, "electronic_permittivity_tensor": null, "born_charges_e": null}, "ground_state": {"method": "r²SCAN+rVV10", "program": "dft", "energy_above_hull_meV_per_atom": 65, "magnetic_order": "none"}, "notes_on_the_results": {"notes": ["The numbers that follow are only as calculated, and are too unsure to count as results. The response to a field didn't converge with the k-points of our usual mesh, and no finer one was run.", "Electronic permittivity ε∞, with the ions held: 20.33 in the plane of a and b and 17.41 along c, with a mean of 19.35. Well below the gap and above the vibrations, the mean gives a refractive index of 4.399, and the birefringence is 0.336, with the lower index for a field along c.", "Born charges in e, as means over directions: Ge1 +3.73 (principal values +2.44, +4.37 and +4.37), Ge2 +4.14 (principal values +2.28, +3.82 and +6.31), Te −5.52, Se −3.54 (principal values −4.42, −3.82 and −2.37).", "Where the gap without exact exchange is narrow or closed, as it is here, HSE06's electronic permittivity can be far off.", "Spin–orbit coupling may invert the bands, and these values, which leave it out, could then be far off.", "The remaining notes are on the crystal's structure and ground state.", "In r²SCAN+rVV10, a gap as narrow as this crystal's is often half the real one, or less."]}, "run_times": {"this_property": ["HSE06 single point (8 atoms, 50 k-points): 19 s on 16 vCPUs (AMD EPYC).", "HSE06 DFPT permittivity and Born charges with their ground state (8 atoms, 50 k-points): 8.3 min on 16 vCPUs (AMD EPYC).", "Together these used 2.3 vCPU-hours."]}}